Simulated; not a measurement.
{"property": "capture of carriers at a defect's level", "host": "4H-SiC", "formula": "SiC", "space_group": "P6_3mc", "defect": "Fe on a site of Si", "symbol": "Fe_Si", "level": "(-1/-2)", "lies_on": "the hexagonal site of Si", "series": ["Capture at the levels of Fe_Si in 4H-SiC", "Capture at the (-1/-2) level of Fe_Si in 4H-SiC, alone and with a neighbouring defect", "Capture at the (-1/-2) level of defects on a site of Si in 4H-SiC", "Capture at the (-1/-2) level of Fe on a group-IV site, in several hosts"], "method": "Every value is calculated by DFT, and not measured, in our plane-wave PAW DFT code. Each is under its method's name: the screened hybrid HSE06; DD-r²SCAN, which is r²SCAN with a share of 1/ε∞ = 0.151 of unscreened exact exchange; the middle-range hybrid HISS; or plain r²SCAN, whose gap is too narrow. The cell has 160 sites, on r²SCAN's lattice, with a shifted 2×2×2 k-mesh and smooth cutoffs centred on 390 eV (HSE06 and HISS) and 510 eV (DD-r²SCAN and r²SCAN). Each charge's start came from a search of many sites, shapes and spins in r²SCAN and HSE06. HSE06 relaxed those starts. To find two states that a downhill path joins, one charge's structure is then given the other charge and relaxed. Each method relaxed both states at those spins, and followed each along the line through the minima, with closed shells kept unpolarised. Lower electronic states were searched for at both minima's structures, and not at the other points. The points take a looser SCF tolerance than the default, which moved a test's energy by under 0.2 meV. Where the carrier leaves its orbital on the defect, the difference of the two curves is extended as a straight line. Levels have Kumagai and Oba's correction (Phys. Rev. B 89, 195205), and count from that method's own band edges. The ions beyond the cell are added, as a second vibration that a point charge displaces, to the relaxation energies, Huang–Rhys factors, light, barriers and cross-sections. Cross-sections follow Alkauskas, Yan and Van de Walle (Phys. Rev. B 90, 075202), on each method's anharmonic curves. All take HSE06's electron–phonon coupling with the bands within 26 meV of the edge, uncorrected for the cell's charge, and a point charge's Sommerfeld factor at HSE06's harmonic mean mass. That analysis is by our own code. There is no spin–orbit coupling, dispersion term, vibrational entropy or narrowing of the gap by vibrations.", "lab_check": {"result": "This kind missed most of the marks that were set before it was compared with measurements. Only its levels passed. The figures are HSE06's, mostly for Si, Ge and GaN, and no gate oxide or silicon nitride was checked.", "levels": "Passed in HSE06 and DD-r²SCAN, and missed in the other two. 55 of 57 were found, and missed by 0.13 eV on average (10% of the gap), and by up to 0.67. DD-r²SCAN's missed by 0.13, HISS's by 0.18 and r²SCAN's by 0.28. Differences within a host missed by 0.14 eV, which is 90% of their mean size, though those over 0.2 eV had the right sign in 93% of pairs. The only three in oxides (Ga₂O₃ and ZnO) were all about 0.4 eV too shallow (34 to 71% of their depth). HSE06's gaps of GaN and AlN are 8% too narrow, and the other hybrids' 5 to 16% too wide. Oxides' gaps may be further off.", "relaxation_energies": "Missed. 20 were too large by 0.17 eV on average (53% of the measured mean), as an offset and not a factor, and the other hybrids' were larger still. In GaN about 0.07 eV of that comes from how the measured ones are defined. Changes within a host were good to 28%, and those over 0.1 eV had the right sign in 96% of pairs. Ten phonon energies were 37% too low, largely as they leave out the ions beyond the cell.", "light": "Missed. All 16 energies were too low, by 0.45 eV on average (17%; DD-r²SCAN's missed by 12% and HISS's by 11%) and by up to 1.3 in ZnO, though changes over 0.2 eV within a host all had the right sign. Ten widths in GaN were within 11% on average, but their order was unreliable.", "cross_sections": "Missed badly. 30 of 44 got a value. The 16 that release under three times their relaxation energy were off by a median factor of 10, and by up to 10⁵. The other 14 were off by a median factor of about 6,000, and by up to 10¹⁰ or more, nearly all too low, as were all 7 at attractive centres.", "barriers": "Missed. The cross-sections' own had a value for only 11, which missed by 0.02 eV on average, or as much as their size. Of the 16 classical barriers on the curves, 8 were under 0.1 eV, and the rest were 0.12 to 2.3 eV. So a high barrier or a small cross-section here doesn't show that the real capture is slow."}, "known_error": "A random sample, of 69 levels of 25 defects, was repeated in HSE06 in a cell about twice as large, at one k-point. In gaps over 2 eV the levels moved by 0.3% of the gap on average, the relaxation energies by 1.5% of their mean and the barriers by 5% of theirs. In narrower gaps those were 1.3%, 7% and 27%, the last mostly in a few cases. Cross-sections typically moved under twofold, but at worst by over 10⁵ (in Ge). By the later, fuller set of those repeats, about one in nine distances between the minima, and one in seven Huang–Rhys factors, moved by 10% or more. Searching 26 crossings in all coordinates changed their barriers by about 20% of their mean, and lowered 5 by over 0.1 eV. In a small cell, VASP's HSE06 repeated 172 sums of the two relaxation energies to 0.3% of their mean in the wider gaps, and to 0.5% in the narrower. In one more it ended in another electronic state, and was 55% higher. A barrier that rests on an extended curve is rough. Searching 47 defects again, with three times the random moves, found a state that was over 0.1 eV lower at 5 of their 154 stable charges (3%), all in oxides.", "definitions": "Q is the mass-weighted distance along the straight line from the higher charge's minimum (x = 0) to the lower's (x = 1). A charge's relaxation energy is its energy at the other's structure above its own minimum. Its phonon energy is from the cell's curvature along Q about that minimum, and its Huang–Rhys factor counts the phonons in its relaxation. A barrier on the curves is the least classical energy at which the two states meet, with the carrier at its band's edge. Tunnelling or a crossing off the line can make a real activation energy far lower, and a repulsive centre's field adds to it. Marcus's is (released − λ)²/4λ, for the mean relaxation energy λ, where the two are within twofold. A capture is inverted if it releases more than the final charge's relaxation energy. Light's energies are vertical ones, between the level and that band's edge. They're given where they lie in the gap and both charges keep the carrier on the defect, and don't show that it glows. A width is at half height, for a Gaussian. It takes one vibration along the line for all those in the cell, and so is narrower than they would give wherever soft and stiff ones both take part. A cross-section is for direct capture by many phonons alone, into one final structure, and is the coefficient over √(3kT/m), with the density-of-states mass. It leaves out capture through excited or hydrogen-like states, other vibrations, Auger capture and light, so a real one can be far larger. The carrier is taken to be in its band, though many oxides trap holes by themselves. A host's atom between the sites, with an empty site beside it, has sometimes just swung aside by about 1 Å, with its bonds whole. A small v is a vacancy.", "notes_with_values_in_HSE06_unless_they_name_another_method": ["Some of these results are doubtful; see the notes after them."], "band_gap_eV": {"HSE06": 3.14, "DD-r²SCAN": 3.5, "HISS": 3.68, "r²SCAN": 2.61}, "level_above_valence_band_eV": {"HSE06": 2.85, "DD-r²SCAN": 3.12, "HISS": 2.95, "r²SCAN": 2.63}, "distance_between_the_minima_u½Å": {"HSE06": 0.46, "DD-r²SCAN": 0.47, "HISS": 0.49, "r²SCAN": 0.43}, "longest_move_of_an_atom_Å": {"HSE06": 0.05, "DD-r²SCAN": 0.05, "HISS": 0.05, "r²SCAN": 0.04}, "part_of_each_relaxation_energy_from_ions_beyond_the_cell_eV": 0.09, "states": [{"charge": -1, "net_spin_μB": 5, "structure_in_HSE06": "One Fe lies on a 4-fold site of Si, with 4 C at 2.00 to 2.01 Å.", "relaxation_energy_eV": {"HSE06": 0.27, "DD-r²SCAN": 0.27, "HISS": 0.31, "r²SCAN": 0.22}, "phonon_energy_meV": {"HSE06": 84, "DD-r²SCAN": 83, "HISS": 88, "r²SCAN": 77}, "Huang_Rhys_factor": {"HSE06": 2.9, "DD-r²SCAN": 2.9, "HISS": 3.3, "r²SCAN": 2.5}}, {"charge": -2, "net_spin_μB": 4, "structure_in_HSE06": "One Fe lies on a 4-fold site of Si, with 4 C at 2.04 to 2.05 Å.", "relaxation_energy_eV": {"HSE06": 0.26, "DD-r²SCAN": 0.26, "HISS": 0.31, "r²SCAN": 0.22}, "phonon_energy_meV": {"HSE06": 83, "DD-r²SCAN": 82, "HISS": 86, "r²SCAN": 77}, "Huang_Rhys_factor": {"HSE06": 2.8, "DD-r²SCAN": 2.9, "HISS": 3.3, "r²SCAN": 2.4}}], "electron_capture": {"reaction": "Fe_Si(-1) + e⁻ → Fe_Si(-2)", "centre": "repulsive", "energy_released_eV": {"HSE06": 0.29, "DD-r²SCAN": 0.38, "HISS": 0.73, "r²SCAN": -0.02}, "barrier_on_the_curves_eV": {"HSE06": 0.0, "DD-r²SCAN": 0.01, "r²SCAN": 0.06}, "Marcus's_barrier_eV": {"HSE06": 0.0, "DD-r²SCAN": 0.01, "HISS": 0.14, "r²SCAN": 0.06}, "emitted_light_eV": {"DD-r²SCAN": 0.12, "HISS": 0.42}, "absorbed_light_that_frees_the_carrier_eV": {"HSE06": 0.56, "DD-r²SCAN": 0.65, "HISS": 1.04, "r²SCAN": 0.2}, "direct_multiphonon_cross_section_at_300_K_cm²": {"HSE06": 9.3e-19, "DD-r²SCAN": 8.7e-19, "HISS": 2e-19, "r²SCAN": 8e-20}, "its_range_among_the_hybrids_in_decades": 0.7, "in_HSE06": {"coupling_eV_per_u½Å": 0.012, "coupling_taken_at": "Fe_Si(-2)", "Sommerfeld_factor_at_300_K": 0.014, "coefficient_at_300_K_cm³_per_s": 1.8e-11, "cross_section_cm²": {"150 K": 2.7e-19, "450 K": 1.5e-18}, "its_activation_energy_near_300_K_eV": 0.04}}, "hole_capture": {"reaction": "Fe_Si(-2) + h⁺ → Fe_Si(-1)", "centre": "attractive", "energy_released_eV": {"HSE06": 2.85, "DD-r²SCAN": 3.12, "HISS": 2.95, "r²SCAN": 2.63}, "barrier_on_the_curves_eV": {"HSE06": "over 2.5", "DD-r²SCAN": "over 2.5", "HISS": "over 2.5", "r²SCAN": "over 2.5"}, "Marcus's_barrier_eV": {"HSE06": "over 2.5", "DD-r²SCAN": "over 2.5", "HISS": "over 2.5", "r²SCAN": "over 2.5"}, "emitted_light_eV": {"HSE06": 2.58, "DD-r²SCAN": 2.85, "HISS": 2.64, "r²SCAN": 2.4}, "its_width_at_0_K_eV": {"HSE06": 0.38, "DD-r²SCAN": 0.38, "HISS": 0.41, "r²SCAN": 0.34}, "absorbed_light_that_frees_the_carrier_eV": {"HSE06": 3.11, "DD-r²SCAN": 3.38, "HISS": 3.26}, "doubts_on_the_cross_section": "In HSE06 the capture releases over three times its relaxation energy, where one vibration gives far too little, and other routes usually take over. An attractive centre often captures much faster through its hydrogen-like states.", "direct_multiphonon_cross_section_at_300_K_cm²": {"HSE06": "under 1e-24", "DD-r²SCAN": "under 1e-24", "HISS": "under 1e-24", "r²SCAN": "under 1e-24"}, "in_HSE06": {"coupling_eV_per_u½Å": 0.019, "coupling_taken_at": "Fe_Si(-1)", "Sommerfeld_factor_at_300_K": 27.0}}, "agreement_between_methods": {"the_level_lies": {"in the gap's upper half": "HSE06, DD-r²SCAN and HISS", "outside the gap": "r²SCAN"}, "the_lower_barrier_on_the_curves_is": {"the electron's": "HSE06, DD-r²SCAN, HISS and r²SCAN"}, "the_electron's_capture_is": {"inverted": "HSE06, DD-r²SCAN and HISS", "not inverted": "r²SCAN"}, "the_hole's_capture_is": {"inverted": "HSE06, DD-r²SCAN, HISS and r²SCAN"}, "range_of_λ_among_the_hybrids_as_percent_of_its_mean": 15}, "atoms_in_HSE06": {"orbital_that_takes_the_carrier": "By Löwdin's projections at x = 0.5 and one k-point, which can make like atoms differ, it has 90% on Fe1 (mostly d), and 1% on the half of the atoms that is furthest from the defect.", "bonds_and_near_distances_that_change_most_Å_from_-1_to_-2": ["C4–Fe1 2.006 → 2.049", "C3–Fe1 2.004 → 2.041", "C1–Fe1 2.003 → 2.039", "C2–Fe1 2.003 → 2.038", "C4–Si2 1.845 → 1.815", "Si1–C4 1.845 → 1.818"], "columns": "atom | place at x = 0, in Å from the defect's middle | move to x = 1, in Å | moments at x = 0 and 1, in μB | Bader charges likewise", "nearest_atoms": ["Fe1 | 0.00 0.00 0.00 | 0.00 0.00 0.00 | 3.85 3.34 | 1.28 1.03", "C1 | 1.64 -0.94 -0.67 | 0.03 -0.01 0.00 | 0.13 0.05 | -2.65 -2.73", "C2 | 0.00 1.89 -0.67 | -0.01 0.03 -0.02 | 0.13 0.05 | -2.65 -2.73", "C3 | -1.64 -0.94 -0.67 | -0.03 -0.01 -0.02 | 0.12 0.05 | -2.65 -2.73", "C4 | 0.00 0.00 2.01 | 0.01 -0.01 0.05 | 0.12 0.04 | -2.64 -2.74", "Si1 | -1.53 -0.89 2.52 | 0.02 0.01 0.00 | 0.03 0.02 | 2.87 2.87", "Si2 | 1.53 -0.88 2.53 | -0.01 0.01 0.00 | 0.03 0.02 | 2.87 2.87"]}, "curves_in_HSE06": {"columns": "x | Q in u½Å | the cell's energy in eV above its own minimum, of Fe_Si(-1) | of Fe_Si(-2). Brackets mark a point that the curve leaves out, as one charge's electrons are changing their state there or before it, and a dash one that wasn't obtained.", "points": ["-3.81 | -1.76 | 2.597 | 3.838", "-2.79 | -1.29 | 1.398 | 2.423", "-1.82 | -0.84 | 0.599 | 1.362", "-0.88 | -0.41 | 0.140 | 0.611", "0.00 | 0.00 | 0.000 | 0.174", "0.25 | 0.12 | 0.011 | 0.098", "0.50 | 0.23 | 0.045 | 0.044", "0.75 | 0.35 | 0.102 | 0.011", "1.00 | 0.46 | 0.181 | 0.000", "1.89 | 0.88 | 0.649 | 0.141", "2.84 | 1.32 | 1.457 | 0.602", "3.79 | 1.76 | 2.603 | 1.402", "4.80 | 2.22 | 4.151 | 2.601"]}, "host_crystal": {"primitive_cell_Å": ["3.0779 0.0000 0.0000", "-1.5390 2.6655 0.0000", "0.0000 0.0000 10.0772"], "supercell_matrix": [[0, 4, 0], [2, -1, -1], [-5, -2, 0]], "nearest_image_Å": 12.3, "means_over_directions_in_r²SCAN": {"optical_permittivity": 6.64, "static_permittivity": 10.0, "mean_longitudinal_optical_phonon_meV": 121}, "masses_of_one_band_and_valley_in_HSE06": {"electron": {"density_of_states": 0.35, "harmonic_mean": 0.34}, "hole": {"density_of_states": 1.6, "harmonic_mean": 0.68}}}, "notes_on_the_results": {"notes_with_values_in_HSE06_unless_they_name_another_method": ["In r²SCAN the level lies outside the gap, so one of the two charges would give up its carrier to a band."]}, "run_times": ["HSE06 relaxation and search for lower electronic states in our DFT code, 3 runs (160 atoms): 28 to 58 s each on one H100.", "HSE06 in our DFT code: both charges' relaxations, the points of both curves, and the searches for lower electronic states (160 atoms): 292 s on one H100.", "HSE06 relaxation of the perfect supercell, and band edges in the primitive cell, in our DFT code (160 atoms): 12 s on one H200.", "HSE06 electron–phonon couplings with the band edges in our DFT code (160 atoms): 169 s on one H100.", "DD-r²SCAN in our DFT code: both charges' relaxations, the points of both curves, and the searches for lower electronic states (160 atoms): 448 s on one H100.", "DD-r²SCAN relaxation of the perfect supercell, and band edges in the primitive cell, in our DFT code (160 atoms): 15 s on one H200.", "HISS in our DFT code: both charges' relaxations, the points of both curves, and the searches for lower electronic states (160 atoms): 342 s on one H100.", "HISS relaxation of the perfect supercell, and band edges in the primitive cell, in our DFT code (160 atoms): 33 s on one H200.", "r²SCAN in our DFT code: both charges' relaxations, the points of both curves, and the searches for lower electronic states (160 atoms): 2,408 s on 32 vCPUs (AMD EPYC 9755).", "r²SCAN relaxation of the perfect supercell, and band edges in the primitive cell, in our DFT code (160 atoms): 17 s on 32 vCPUs (AMD EPYC)."]}